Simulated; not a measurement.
{"formula": "Na2Ta4O11", "space_group": "R-3c", "property": "Raman spectrum", "method": {"name": "harmonic modes at Γ, from force constants, Born charges and Raman tensors by perturbation theory in r²SCAN, with Placzek's formula for a powder's areas at 532 nm and 300 K, off resonance", "program": "The DFT code, with our own scripts for the modes, their symmetries and their areas", "known_error": "In our tests on 40 insulators, half of 110 measured Raman lines were met within 1.4%, and nine in ten within 7%; the line of largest area was the one that is measured strongest in 8 of 10 crystals (whose spectra we took from memory), and no efficiency was set against a measured one."}, "notes": ["Strongest means of largest area. Widths aren't calculated, and a narrow line may stand taller.", "Only a few kinds of bond are examined in naming a mode's motion, so it may also stretch others.", "The values leave out spin–orbit coupling.", "The remaining notes are on the crystal's structure and ground state.", "In a wide-gap oxide of Ti, V, Nb, Ta, Mo or W, the gap in r²SCAN is typically 0 to 15% below the measured edge of absorption, by our tests.", "With spin–orbit coupling a gap in r²SCAN is usually too narrow, so it needn't be nearer the real one than the gap without."], "caution": "Some of these results are doubtful; see the notes after them.", "values": {"lines_allowed_by_symmetry": 23, "strongest_line_cm-1": 179, "strongest_line_percent_of_area": 19, "strongest_line_efficiency_1e-9_per_cm_per_sr": 140, "total_efficiency_1e-9_per_cm_per_sr": 720, "lines": [{"frequency_cm-1": 58, "symmetry": "Eg", "area_percent_of_strongest": 1, "kinetic_energy_and_motion": "Ta 88%"}, {"frequency_cm-1": 111, "symmetry": "A1g", "area_percent_of_strongest": 10, "kinetic_energy_and_motion": "Na 90%"}, {"frequency_cm-1": 124, "symmetry": "Eg", "area_percent_of_strongest": 73, "kinetic_energy_and_motion": "Ta 53%, Na 30%, O 17%"}, {"frequency_cm-1": 158, "symmetry": "Eg", "area_percent_of_strongest": "<1", "kinetic_energy_and_motion": "Na 95%"}, {"frequency_cm-1": 161, "symmetry": "A1g", "area_percent_of_strongest": 11, "kinetic_energy_and_motion": "Ta 84%"}, {"frequency_cm-1": 173, "symmetry": "Eg", "area_percent_of_strongest": 29, "kinetic_energy_and_motion": "Na 51%, Ta 39%"}, {"frequency_cm-1": 179, "symmetry": "Eg", "area_percent_of_strongest": 100, "kinetic_energy_and_motion": "Ta 56%, O 28%, Na 16%"}, {"frequency_cm-1": 197, "symmetry": "A1g", "area_percent_of_strongest": 19, "kinetic_energy_and_motion": "O 99%"}, {"frequency_cm-1": 229, "symmetry": "Eg", "area_percent_of_strongest": 11, "kinetic_energy_and_motion": "O 93%"}, {"frequency_cm-1": 272, "symmetry": "Eg", "area_percent_of_strongest": 38, "kinetic_energy_and_motion": "O 76%, Ta 22%"}, {"frequency_cm-1": 320, "symmetry": "Eg", "area_percent_of_strongest": 34, "kinetic_energy_and_motion": "O 80%, Ta 19%"}, {"frequency_cm-1": 329, "symmetry": "Eg", "area_percent_of_strongest": 5, "kinetic_energy_and_motion": "O 94%"}, {"frequency_cm-1": 334, "symmetry": "A1g", "area_percent_of_strongest": 9, "kinetic_energy_and_motion": "O 98%"}, {"frequency_cm-1": 418, "symmetry": "Eg", "area_percent_of_strongest": 26, "kinetic_energy_and_motion": "O 93%"}, {"frequency_cm-1": 431, "symmetry": "Eg", "area_percent_of_strongest": 3, "kinetic_energy_and_motion": "O 98%"}, {"frequency_cm-1": 466, "symmetry": "A1g", "area_percent_of_strongest": 5, "kinetic_energy_and_motion": "O 95%"}, {"frequency_cm-1": 505, "symmetry": "Eg", "area_percent_of_strongest": 4, "kinetic_energy_and_motion": "O 98%; stretches Ta–O"}, {"frequency_cm-1": 513, "symmetry": "A1g", "area_percent_of_strongest": 74, "kinetic_energy_and_motion": "O 100%"}, {"frequency_cm-1": 562, "symmetry": "Eg", "area_percent_of_strongest": "<1", "kinetic_energy_and_motion": "O 100%; stretches Ta–O"}, {"frequency_cm-1": 648, "symmetry": "Eg", "area_percent_of_strongest": 12, "kinetic_energy_and_motion": "O 99%; stretches Ta–O"}, {"frequency_cm-1": 691, "symmetry": "Eg", "area_percent_of_strongest": 36, "kinetic_energy_and_motion": "O 99%; stretches Ta–O"}, {"frequency_cm-1": 886, "symmetry": "Eg", "area_percent_of_strongest": 13, "kinetic_energy_and_motion": "O 100%; stretches Ta–O"}, {"frequency_cm-1": 892, "symmetry": "A1g", "area_percent_of_strongest": 3, "kinetic_energy_and_motion": "O 100%; stretches Ta–O"}], "optical_modes_by_where_symmetry_allows_them": {"Raman": "7A1g + 16Eg", "infrared": "9A2u + 17Eu", "neither Raman nor infrared": "8A1u + 9A2g"}, "mean_electronic_permittivity": 4.76}, "structure": {"cell": {"a": 6.212, "c": 36.685}, "sites": [["Na", "12c", 0, 0, 0.1655], ["Ta", "6b", 0, 0, 0], ["Ta", "18e", 0.3633, 0, 0.25], ["O", "12c", 0, 0, 0.0939], ["O", "18e", 0.752, 0, 0.25], ["O", "36f", 0.0319, 0.2775, 0.5307]], "relaxed_in": "r²SCAN", "starting_structure": "a measured one from the Crystallography Open Database"}, "ground_state": {"method": "r²SCAN", "program": "dft", "energy_above_hull_meV_per_atom": 0, "magnetic_order": "none"}, "notes_on_the_results": {"notes": ["The line at 513 cm⁻¹ is 74% as strong as the strongest, so the calculation's error could make them change places.", "For the three strongest lines, the sites with at least 15% of the kinetic energy are: Ta2 (56%), O2 (24%) and Na (16%) in the Eg line at 179 cm⁻¹; O3 (80%) and O1 (15%) in the A1g line at 513 cm⁻¹; Ta2 (53%) and Na (30%) in the Eg line at 124 cm⁻¹. An element's sites are numbered in the structure's order.", "A separate calculation of its harmonic spectrum, by frozen waves, found no imaginary mode at its own wavevectors.", "The remaining notes are on the crystal's structure and ground state.", "The ground state's band edges weren't searched for again with spin–orbit coupling, so its gap with that may be too wide."]}, "run_times": {"this_property": ["r²SCAN DFPT Γ-point phonons, permittivity and Born charges with their ground state (34 atoms, 32 k-points, further k-points of its own for the field's response): 93 s on 16 vCPUs (AMD EPYC).", "r²SCAN DFPT Raman tensors and χ⁽²⁾ with their ground state (34 atoms, 3×3×3 k-mesh, further k-points of its own for the field's response): 4.8 min on 16 vCPUs (Intel Xeon).", "Together these used 1.7 vCPU-hours."]}}